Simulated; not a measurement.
{"formula": "In2Si0.5Ge1.5O7", "space_group": "C2/m", "property": "random alloy", "of": {"alloy": "In2(Si1-xGex)2O7", "x": 0.75}, "method": {"name": "r²SCAN on a special quasirandom cell of 110 atoms, at 0 K and without the entropy of mixing; the gap is HSE06's without spin–orbit coupling, self-consistent on one k-point, plus what a dense mesh adds in the end members, and with degenerate band edges averaged", "program": "The DFT code, and icet 4.0 for the arrangement", "known_error": "In our tests on crystals other than halides to which it gave 4 to 6 eV, HSE06 missed 14 measured band gaps by 0.4 eV on average, nearly always too narrow, and 28 edges of absorption by as much, either way; in 15 alloys, mostly of tetrahedral semiconductors, its bowing was 0.2 eV off on average."}, "notes": ["In our tests two codes' mixing energies differed by up to 1.3 meV per atom, which here would be 0.04 eV in the interaction parameter.", "The distances are means over each shared site's 4 nearest atoms.", "Coordinates of k are in the reciprocal axes of the conventional cell."], "caution": "Some of these results are doubtful; see the notes after them.", "structure": {"cell": {"a": 6.675, "b": 8.779, "c": 4.883, "beta": 102.51}, "sites": [["In", "4g", 0, 0.3073, 0], [{"Si": 0.25, "Ge": 0.75}, "4i", 0.2298, 0, 0.4081], ["O", "2c", 0, 0, 0.5], ["O", "4i", 0.4028, 0, 0.7248], ["O", "8j", 0.2386, 0.163, 0.2141]], "relaxed_in": "r²SCAN", "starting_structure": "one between the relaxed In2Si2O7 and In2Ge2O7, both begun in the structure of In2Si2O7, which is a measured one from the Crystallography Open Database"}, "values": {"band_gap_eV": 4.05, "band_gap_with_spin_orbit_eV": 4.05, "gap_type": null, "valence_top_at": "near k = (0.29, 0, 0.39)", "conduction_bottom_at": "Γ", "least_direct_gap_eV": 4.08, "bowing_at_this_x_eV": 0.16, "end_members_gaps_in_this_structure_eV": {"In2Si2O7": 4.72, "In2Ge2O7": 3.86}, "mixing_energy_meV_per_atom": 2.1, "interaction_parameter_eV_per_shared_site": 0.063, "formation_energy_eV_per_atom": -2.004, "density_g_per_cm3": 5.52, "volume_Å3_per_atom": 12.7, "volume_above_vegards_law_percent": -0.2, "mean_nearest_neighbour_distances_Å": {"Si–O": 1.63, "Ge–O": 1.75}}, "ground_state": {"method": "r²SCAN", "program": "dft", "energy_above_hull_meV_per_atom": 5}, "notes_on_the_results": {"notes": ["The direct and indirect gaps are too close to tell which is the smaller.", "The structure is the supercell's average, in In2Si2O7's symmetry, and the atoms lie up to 0.39 Å from its sites. A learned potential took the relaxation's first steps, and DFT finished it.", "The formation energy is relative to tetragonal In, diamond Ge, diamond Si and O₂ molecules.", "The In₂Ge₂O₇ on the hull lies 4 meV per atom below a measured form, which is in space group C2/m (COD 8100988)."]}, "run_times": {"this_property": ["r²SCAN single point, 2 runs (11 atoms): 6 s (80 k-points, spin-polarised) and 20 s (288 k-points) on 4 vCPUs (AMD EPYC).", "r²SCAN relaxation (11 atoms, 80 k-points, 5 steps): 11 s on 4 vCPUs (Intel Xeon 6975P-C).", "r²SCAN single point with band energies (11 atoms, 80 k-points, bands at 148 k-points): 3 s on 16 vCPUs (AMD EPYC).", "r²SCAN single point with band energies (11 atoms, 80 k-points, bands at 30 k-points): 8 s on 4 vCPUs (AMD EPYC).", "The learned potential PET-MAD, first guess at the structure, which DFT may not use (11 atoms): 15 s on 4 vCPUs (AMD EPYC).", "r²SCAN single point, 4 runs (11 atoms): from 8 s (80 k-points) to 13 s (288 k-points) on 4 vCPUs (Intel Xeon), summing to 40 s.", "r²SCAN relaxation (11 atoms, 75 k-points, 5 steps): 10 s on 4 vCPUs (Intel Xeon).", "r²SCAN relaxation (110 atoms, 2×2×2 k-mesh, 5 steps): 79 s on 16 vCPUs (Intel Xeon).", "r²SCAN single point with band energies, 4 runs (11 atoms): from 4 s (10 k-points, bands at 6 k-points) to 13 s (75 k-points, bands at 114 k-points) on 4 vCPUs (Intel Xeon), summing to 27 s.", "r²SCAN single point with band energies (110 atoms, 1 k-point, bands at 7 k-points): 17 s on 16 vCPUs (AMD EPYC).", "The learned potential PET-MAD, relaxations of the shaken end members, with the choice of their supercell (110 atoms): 2.0 min on 4 vCPUs (Intel Xeon).", "HSE06 single point with band energies, 4 runs (11 atoms, bands at 6 k-points): from 6 s (48 k-points) to 19 s (75 k-points) on 16 vCPUs, summing to 56 s.", "icet and the learned potential PET-MAD, search for a special quasirandom structure, and its relaxation to start DFT from (110 atoms): 50 s on 4 vCPUs (Intel Xeon).", "r²SCAN+SOC single point with band energies, 2 runs (11 atoms, 10 k-points, bands at 6 k-points): 10 to 11 s each on 4 vCPUs (Intel Xeon).", "HSE06 single point with unfolded bands (110 atoms, 1 k-point, bands at 6 k-points): 29 min on 16 vCPUs (Intel Xeon).", "Together these used 8.8 vCPU-hours.", "Its runs, timed or not, include those on its pure end members."]}}